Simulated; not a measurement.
{"formula": "CsNaPbS2", "space_group": "C2/m", "property": "refractive index and optical absorption", "method": {"name": "r²SCAN+rVV10 by independent particles, moved to HSE06's gap, without excitons, local fields, phonons or spin–orbit coupling", "program": "dft", "known_error": "In our tests on 54 crystals with direct gaps over 1.2 eV, it missed the refractive index measured below the gap by 3% on average, while Abbe numbers were about a quarter too high, and absorption near the edge was often only half the measured."}, "notes": ["If p, d or f levels of Pb form a band edge, spin–orbit coupling mixes them, which can brighten a weak or forbidden transition, though not one that parity forbids, and can shrink the spread between polarisations.", "The onsets share the error of HSE06's gap. In our tests on 56 compounds of Tl, Pb or Bi, HSE06 without spin–orbit coupling missed the measured gap by 0.5 eV on average, and was usually too wide.", "Coordinates of k are in the reciprocal axes of the conventional cell.", "The remaining notes are on the crystal's structure and ground state.", "The gap in r²SCAN+rVV10 is typically 20 to 30% too narrow, by our tests.", "With spin–orbit coupling a gap in r²SCAN+rVV10 is usually too narrow, so it needn't be nearer the real one than the gap without."], "caution": "Some of these results are doubtful; see the notes after them.", "structure": {"cell": {"a": 14.846, "b": 4.681, "c": 9.624, "beta": 94.09}, "sites": [["Cs", "4i", 0.1657, 0, 0.1751], ["Na", "4i", 0.1903, 0, 0.5632], ["Pb", "4i", 0.4487, 0, 0.2863], ["S", "4i", 0.1414, 0, 0.8222], ["S", "4i", 0.3727, 0, 0.5303]], "relaxed_in": "r²SCAN+rVV10", "starting_structure": "a calculated one from the Alexandria database"}, "values": {"refractive_index_at_long_wavelengths": 2.18, "electronic_permittivity": 4.77, "refractive_index_at_589_nm": 2.36, "refractive_index_at_589_nm_by_polarisation": {"at 36° from a": 2.23, "at 40° from c": 2.4, "along b": 2.45}, "birefringence_at_long_wavelengths": 0.134, "birefringence_at_589_nm": 0.218, "abbe_number": null, "onset_of_direct_absorption_at_1_per_μm_eV": 2.68, "onset_above_band_gap_eV": 0.26, "onset_of_direct_absorption_at_10_per_μm_eV": 3.02, "direct_absorption_at_589_nm_per_μm": 0, "efficiency_of_an_ideal_solar_cell_0.5_μm_thick_by_direct_absorption_percent": 8.2}, "ground_state": {"method": "r²SCAN+rVV10", "program": "dft", "energy_above_hull_meV_per_atom": 46, "magnetic_order": "none"}, "notes_on_the_results": {"notes": ["Every transition is moved up by 0.42 eV, which makes the least direct gap 2.64 eV, as in HSE06. The band gap in HSE06 is 2.41 eV, and without phonons nothing is absorbed between the two.", "The transition across r²SCAN+rVV10's least direct gap, at a point near k = (0.51, 0, −0.06), is weak: its Kane energy 2|p|²/m is 0.11 eV, as a mean over polarisations. The first transition at that point whose mean Kane energy is 1 eV or more lies 1.65 eV higher.", "Some polarisation reaches 1 per μm at 2.65 eV, and at 2.94 eV all of them do, a spread of 0.30 eV. The first polarisation lies nearly perpendicular to the bc plane and the last at 25° from c, 71° apart.", "Up to 10 eV, the mean ε₂, smoothed by 0.1 eV, has a peak of 9.4 at 5.3 eV.", "The mean index rises by 0.2058 from 656 to 486 nm, for an Abbe number of 6.6, which doesn't count, since the crystal absorbs at or near those wavelengths.", "Sunlight (AM1.5G) offers 7.3 mA/cm² above the band gap of 2.41 eV, of which a film 500 nm thick on a mirror, with no reflection at its front, absorbs 4.2 by direct transitions. With only the radiative loss of a perfect absorber with that gap, a film's efficiency would be 8.2%.", "Spin–orbit coupling, which is left out, narrows the least direct gap by 0.22 eV, and may move the onsets by as much."]}, "run_times": {"this_property": ["HSE06 single point with band energies (10 atoms, 30 k-points, bands at 8 k-points): 20 s on 16 vCPUs (AMD EPYC).", "r²SCAN+rVV10 single point with independent-particle optics (10 atoms, 48 k-points, 102 bands, k·p interpolation between the k-points): 49 s on 4 vCPUs (AMD EPYC).", "r²SCAN+rVV10 single point with independent-particle optics (10 atoms, 48 k-points, 1 k-point for the optics, 21 empty bands): 27 s on 4 vCPUs (AMD EPYC).", "Together these used 10 vCPU-minutes."]}}